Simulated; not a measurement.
{"series": "XPS shifts: oxygen vacancies in amorphous In–Ga–Zn oxide (In:Ga:Zn = 2:1:1)", "what_changes": "the site", "about": "These values are gathered from the members' own records, and the series may have further members that aren't given here. A pair of members is compared in the methods that have both. The methods disagree on it if two put it in opposite orders, each by more than any stated margin, and it's otherwise too close to tell if one is within that margin. Signs are counted likewise. A percentage is null where the mean size is within the margin. Agreement between methods doesn't show that they're right.", "quantities": [{"quantity": "the change from the perfect film in the mean initial-state shift of the O within 4 Å of the defect at charge 0, in eV", "methods_and_checks": ["Plane-wave PAW DFT in VASP 6.6.1, with the potentials In_d, Ga_d_GW, Zn, O and H, at 450 eV, in a periodic amorphous cell of about 72 metal atoms, made self-consistent at the one k-point (¼, ¼, ¼). Each run begins with a rough one in PBEsol, which in a charged cell gives a BRMIX warning, as it starts from neutral atoms. Every run is a single point at a structure that r²SCAN relaxed in our DFT code, in a cell that a learned potential had quenched. A defect's structure is a minimum from a search about one site. It needn't be the lowest there, nor its charge the stable one. The cell has one defect for about 100 O, and a uniform background cancels any charge. Its O are matched to the perfect film's by the least movement, which also names any vacant site, and a distance from the defect is from the nearest of that site and its H. r²SCAN and LAK are meta-GGAs, and HSE06 is a screened hybrid. A shift is a core electron's binding energy, as XPS sees it, less its element's mean in the perfect cell. An initial-state shift has no hole, and is that of the depth of r²SCAN's 1s level, for the metals too. A shift with the hole comes from the cost in total energy of taking an electron from one atom's O 1s, In 3d, Ga 2p or Zn 2p shell and out of the cell, while the valence electrons relax, without spin, and the atoms and the other core electrons are held. That cost less the 1s level's depth is set against its mean over eight O, or two atoms of that metal, drawn at random from the perfect cell, and the difference is added to the initial-state shift. A defect's cell is aligned with the perfect one on the levels of the half of the atoms that lie furthest from the defect. The atoms described are any hydroxyl's O, the nearest metal to any H on metal and, where electrons are trapped, the nearby metal or pair of metals whose spheres gain most s electrons in r²SCAN. Beside an H, those must also match the metals that hold the electrons in our DFT code. If that leaves no O or no metal, the most changed one is added, which is that within 4 Å whose 1s level the defect moves most, up or down. In, Ga and Zn count as bonded to O within 2.65, 2.35 and 2.5 Å, and to H within 2.45, 2.2 and 2.25, and H to O within 1.3. An initial-state shift can have the wrong sign beside a defect: in our first 450 or so defects, r²SCAN's hole added 0.4 to 1.0 eV at a hydroxyl, and took 0.3 to 1.0 eV from a metal with trapped electrons, 0.2 ± 0.1 from a hydride's metal and 0.1 ± 0.2 from an O beside a vacancy. Beside a charged defect that was alone, with no free carriers, the shifts would be roughly 0.2 eV higher for each positive charge and lower for each negative one, which can be 100% of them, and that isn't added. The few drawn atoms leave the zero of the shifts with a hole unsure by about 0.04 eV, or 8% of a shift of 0.5 eV. In five defects' cells, a cutoff of 600 eV or four k-points moved r²SCAN's shifts by at most 0.01 eV, or 2% of their mean size. Between gases, such shifts were within about 5% of those of PySCF with all electrons, though each metal had only two or three gases. No larger cell was tried, and no second code has repeated a film. Against hydroxyls' measured O 1s shifts in eight crystalline hydroxides and oxyhydroxides, r²SCAN's were 14% (0.16 eV) off on average, mostly too small, which passes our bar of 25%. LAK's and HSE06's were 12% off. In amorphous InGaZnO₄, ZnGa₂O₄ and ZnAl₂O₄, seven separations of O 1s from a metal's line, less the same in that metal's own oxide, were 92% (0.23 eV) off in r²SCAN, which misses that bar, though the sources themselves scatter by 0.1 to 0.3 eV. The shifts of metal–metal bonds in GaSe and InSe had the right sign and were 33% too small, but are too few for a test. No shift at a vacancy or a hydride was checked."], "members": [{"member": "cell 1, site 106", "r²SCAN": 0.07}, {"member": "cell 1, site 144", "r²SCAN": 0.05}, {"member": "cell 1, site 74", "r²SCAN": 0.05}, {"member": "cell 1, site 85", "note": "Its form leaves a lasting rearrangement of the film.", "r²SCAN": 0.28}, {"member": "cell 2, site 107", "note": "Its form leaves a lasting rearrangement of the film."}, {"member": "cell 2, site 152", "r²SCAN": 0.01}, {"member": "cell 2, site 155", "note": "Its form is shallow in r²SCAN, and may ionise in a larger cell."}, {"member": "cell 2, site 84", "note": "Its form is shallow in r²SCAN, and may ionise in a larger cell. Its form lies over another that a wider search found at its site."}, {"member": "cell 2, site 84, from a later search", "note": "Its form leaves a lasting rearrangement of the film."}, {"member": "cell 3, site 115", "r²SCAN": -0.07}, {"member": "cell 3, site 140", "r²SCAN": -0.03}, {"member": "cell 3, site 146", "r²SCAN": -0.07}, {"member": "cell 3, site 80", "r²SCAN": 0.04}, {"member": "cell 4, site 132", "note": "Its form leaves a lasting rearrangement of the film.", "r²SCAN": 0.0}, {"member": "cell 4, site 151", "r²SCAN": 0.04}, {"member": "cell 4, site 159", "r²SCAN": 0.02}, {"member": "cell 4, site 79", "r²SCAN": 0.04}, {"member": "cell 5, site 146", "r²SCAN": 0.05}, {"member": "cell 5, site 170", "r²SCAN": 0.01}, {"member": "cell 5, site 77", "r²SCAN": 0.2}, {"member": "cell 5, site 92", "r²SCAN": 0.02}, {"member": "cell 6, site 108", "r²SCAN": 0.05}, {"member": "cell 6, site 131", "r²SCAN": 0.07}, {"member": "cell 6, site 140", "r²SCAN": -0.06}, {"member": "cell 6, site 99", "r²SCAN": 0.05}, {"member": "cell 7, site 111", "r²SCAN": 0.07}, {"member": "cell 7, site 149", "note": "Its form is shallow in r²SCAN, and may ionise in a larger cell.", "r²SCAN": 0.1}, {"member": "cell 7, site 160", "r²SCAN": 0.0}, {"member": "cell 7, site 90", "r²SCAN": 0.02}, {"member": "cell 8, site 120", "r²SCAN": 0.09}, {"member": "cell 8, site 126", "r²SCAN": 0.01}, {"member": "cell 8, site 147", "r²SCAN": 0.07}, {"member": "cell 8, site 152", "r²SCAN": 0.23}]}, {"quantity": "the change from the perfect film in the number of the cell's O with an initial-state shift of over +0.8 eV at charge 0", "methods_and_checks": ["Plane-wave PAW DFT in VASP 6.6.1, with the potentials In_d, Ga_d_GW, Zn, O and H, at 450 eV, in a periodic amorphous cell of about 72 metal atoms, made self-consistent at the one k-point (¼, ¼, ¼). Each run begins with a rough one in PBEsol, which in a charged cell gives a BRMIX warning, as it starts from neutral atoms. Every run is a single point at a structure that r²SCAN relaxed in our DFT code, in a cell that a learned potential had quenched. A defect's structure is a minimum from a search about one site. It needn't be the lowest there, nor its charge the stable one. The cell has one defect for about 100 O, and a uniform background cancels any charge. Its O are matched to the perfect film's by the least movement, which also names any vacant site, and a distance from the defect is from the nearest of that site and its H. r²SCAN and LAK are meta-GGAs, and HSE06 is a screened hybrid. A shift is a core electron's binding energy, as XPS sees it, less its element's mean in the perfect cell. An initial-state shift has no hole, and is that of the depth of r²SCAN's 1s level, for the metals too. A shift with the hole comes from the cost in total energy of taking an electron from one atom's O 1s, In 3d, Ga 2p or Zn 2p shell and out of the cell, while the valence electrons relax, without spin, and the atoms and the other core electrons are held. That cost less the 1s level's depth is set against its mean over eight O, or two atoms of that metal, drawn at random from the perfect cell, and the difference is added to the initial-state shift. A defect's cell is aligned with the perfect one on the levels of the half of the atoms that lie furthest from the defect. The atoms described are any hydroxyl's O, the nearest metal to any H on metal and, where electrons are trapped, the nearby metal or pair of metals whose spheres gain most s electrons in r²SCAN. Beside an H, those must also match the metals that hold the electrons in our DFT code. If that leaves no O or no metal, the most changed one is added, which is that within 4 Å whose 1s level the defect moves most, up or down. In, Ga and Zn count as bonded to O within 2.65, 2.35 and 2.5 Å, and to H within 2.45, 2.2 and 2.25, and H to O within 1.3. An initial-state shift can have the wrong sign beside a defect: in our first 450 or so defects, r²SCAN's hole added 0.4 to 1.0 eV at a hydroxyl, and took 0.3 to 1.0 eV from a metal with trapped electrons, 0.2 ± 0.1 from a hydride's metal and 0.1 ± 0.2 from an O beside a vacancy. Beside a charged defect that was alone, with no free carriers, the shifts would be roughly 0.2 eV higher for each positive charge and lower for each negative one, which can be 100% of them, and that isn't added. The few drawn atoms leave the zero of the shifts with a hole unsure by about 0.04 eV, or 8% of a shift of 0.5 eV. In five defects' cells, a cutoff of 600 eV or four k-points moved r²SCAN's shifts by at most 0.01 eV, or 2% of their mean size. Between gases, such shifts were within about 5% of those of PySCF with all electrons, though each metal had only two or three gases. No larger cell was tried, and no second code has repeated a film. Against hydroxyls' measured O 1s shifts in eight crystalline hydroxides and oxyhydroxides, r²SCAN's were 14% (0.16 eV) off on average, mostly too small, which passes our bar of 25%. LAK's and HSE06's were 12% off. In amorphous InGaZnO₄, ZnGa₂O₄ and ZnAl₂O₄, seven separations of O 1s from a metal's line, less the same in that metal's own oxide, were 92% (0.23 eV) off in r²SCAN, which misses that bar, though the sources themselves scatter by 0.1 to 0.3 eV. The shifts of metal–metal bonds in GaSe and InSe had the right sign and were 33% too small, but are too few for a test. No shift at a vacancy or a hydride was checked."], "members": [{"member": "cell 1, site 106", "r²SCAN": 0.0}, {"member": "cell 1, site 144", "r²SCAN": 0.0}, {"member": "cell 1, site 74", "r²SCAN": -1.0}, {"member": "cell 1, site 85", "note": "Its form leaves a lasting rearrangement of the film.", "r²SCAN": 0.0}, {"member": "cell 2, site 107", "note": "Its form leaves a lasting rearrangement of the film.", "r²SCAN": 0.0}, {"member": "cell 2, site 152", "r²SCAN": 0.0}, {"member": "cell 2, site 155", "note": "Its form is shallow in r²SCAN, and may ionise in a larger cell.", "r²SCAN": 0.0}, {"member": "cell 2, site 84", "note": "Its form is shallow in r²SCAN, and may ionise in a larger cell. Its form lies over another that a wider search found at its site.", "r²SCAN": 1.0}, {"member": "cell 2, site 84, from a later search", "note": "Its form leaves a lasting rearrangement of the film.", "r²SCAN": 1.0}, {"member": "cell 3, site 115", "r²SCAN": 0.0}, {"member": "cell 3, site 140", "r²SCAN": -1.0}, {"member": "cell 3, site 146", "r²SCAN": 0.0}, {"member": "cell 3, site 80", "r²SCAN": 1.0}, {"member": "cell 4, site 132", "note": "Its form leaves a lasting rearrangement of the film.", "r²SCAN": 0.0}, {"member": "cell 4, site 151", "r²SCAN": 0.0}, {"member": "cell 4, site 159", "r²SCAN": 0.0}, {"member": "cell 4, site 79", "r²SCAN": 0.0}, {"member": "cell 5, site 146", "r²SCAN": 1.0}, {"member": "cell 5, site 170", "r²SCAN": 0.0}, {"member": "cell 5, site 77", "r²SCAN": 1.0}, {"member": "cell 5, site 92", "r²SCAN": 2.0}, {"member": "cell 6, site 108", "r²SCAN": -1.0}, {"member": "cell 6, site 131", "r²SCAN": 0.0}, {"member": "cell 6, site 140", "r²SCAN": 0.0}, {"member": "cell 6, site 99", "r²SCAN": 0.0}, {"member": "cell 7, site 111", "r²SCAN": 1.0}, {"member": "cell 7, site 149", "note": "Its form is shallow in r²SCAN, and may ionise in a larger cell.", "r²SCAN": 1.0}, {"member": "cell 7, site 160", "r²SCAN": 0.0}, {"member": "cell 7, site 90", "r²SCAN": 0.0}, {"member": "cell 8, site 120", "r²SCAN": -1.0}, {"member": "cell 8, site 126", "r²SCAN": -1.0}, {"member": "cell 8, site 147", "r²SCAN": 0.0}, {"member": "cell 8, site 152", "r²SCAN": 0.0}]}, {"quantity": "the change from the perfect film in the mean initial-state shift of the O within 4 Å of the defect at charge +2, in eV", "methods_and_checks": ["Plane-wave PAW DFT in VASP 6.6.1, with the potentials In_d, Ga_d_GW, Zn, O and H, at 450 eV, in a periodic amorphous cell of about 72 metal atoms, made self-consistent at the one k-point (¼, ¼, ¼). Each run begins with a rough one in PBEsol, which in a charged cell gives a BRMIX warning, as it starts from neutral atoms. Every run is a single point at a structure that r²SCAN relaxed in our DFT code, in a cell that a learned potential had quenched. A defect's structure is a minimum from a search about one site. It needn't be the lowest there, nor its charge the stable one. The cell has one defect for about 100 O, and a uniform background cancels any charge. Its O are matched to the perfect film's by the least movement, which also names any vacant site, and a distance from the defect is from the nearest of that site and its H. r²SCAN and LAK are meta-GGAs, and HSE06 is a screened hybrid. A shift is a core electron's binding energy, as XPS sees it, less its element's mean in the perfect cell. An initial-state shift has no hole, and is that of the depth of r²SCAN's 1s level, for the metals too. A shift with the hole comes from the cost in total energy of taking an electron from one atom's O 1s, In 3d, Ga 2p or Zn 2p shell and out of the cell, while the valence electrons relax, without spin, and the atoms and the other core electrons are held. That cost less the 1s level's depth is set against its mean over eight O, or two atoms of that metal, drawn at random from the perfect cell, and the difference is added to the initial-state shift. A defect's cell is aligned with the perfect one on the levels of the half of the atoms that lie furthest from the defect. The atoms described are any hydroxyl's O, the nearest metal to any H on metal and, where electrons are trapped, the nearby metal or pair of metals whose spheres gain most s electrons in r²SCAN. Beside an H, those must also match the metals that hold the electrons in our DFT code. If that leaves no O or no metal, the most changed one is added, which is that within 4 Å whose 1s level the defect moves most, up or down. In, Ga and Zn count as bonded to O within 2.65, 2.35 and 2.5 Å, and to H within 2.45, 2.2 and 2.25, and H to O within 1.3. An initial-state shift can have the wrong sign beside a defect: in our first 450 or so defects, r²SCAN's hole added 0.4 to 1.0 eV at a hydroxyl, and took 0.3 to 1.0 eV from a metal with trapped electrons, 0.2 ± 0.1 from a hydride's metal and 0.1 ± 0.2 from an O beside a vacancy. Beside a charged defect that was alone, with no free carriers, the shifts would be roughly 0.2 eV higher for each positive charge and lower for each negative one, which can be 100% of them, and that isn't added. The few drawn atoms leave the zero of the shifts with a hole unsure by about 0.04 eV, or 8% of a shift of 0.5 eV. In five defects' cells, a cutoff of 600 eV or four k-points moved r²SCAN's shifts by at most 0.01 eV, or 2% of their mean size. Between gases, such shifts were within about 5% of those of PySCF with all electrons, though each metal had only two or three gases. No larger cell was tried, and no second code has repeated a film. Against hydroxyls' measured O 1s shifts in eight crystalline hydroxides and oxyhydroxides, r²SCAN's were 14% (0.16 eV) off on average, mostly too small, which passes our bar of 25%. LAK's and HSE06's were 12% off. In amorphous InGaZnO₄, ZnGa₂O₄ and ZnAl₂O₄, seven separations of O 1s from a metal's line, less the same in that metal's own oxide, were 92% (0.23 eV) off in r²SCAN, which misses that bar, though the sources themselves scatter by 0.1 to 0.3 eV. The shifts of metal–metal bonds in GaSe and InSe had the right sign and were 33% too small, but are too few for a test. No shift at a vacancy or a hydride was checked."], "members": [{"member": "cell 1, site 106", "r²SCAN": 0.08}, {"member": "cell 1, site 144", "note": "Its form lies over another that a wider search found at its site. Its form relaxes to another structure in HSE06.", "r²SCAN": 0.26}, {"member": "cell 1, site 144, from a later search"}, {"member": "cell 1, site 74", "note": "Its form leaves a lasting rearrangement of the film.", "r²SCAN": 0.01}, {"member": "cell 1, site 85", "r²SCAN": 0.3}, {"member": "cell 2, site 107", "note": "Its form leaves a lasting rearrangement of the film.", "r²SCAN": 0.24}, {"member": "cell 2, site 152", "r²SCAN": 0.0}, {"member": "cell 2, site 155", "note": "Its form leaves a lasting rearrangement of the film.", "r²SCAN": 0.23}, {"member": "cell 2, site 84", "r²SCAN": 0.3}, {"member": "cell 3, site 115"}, {"member": "cell 3, site 140", "note": "Its form leaves a lasting rearrangement of the film.", "r²SCAN": -0.04}, {"member": "cell 3, site 146", "note": "Its form leaves a lasting rearrangement of the film. Its form lies over another that a wider search found at its site.", "r²SCAN": 0.07}, {"member": "cell 3, site 146, from a later search", "note": "Its form leaves a lasting rearrangement of the film."}, {"member": "cell 3, site 80", "note": "Its form leaves a lasting rearrangement of the film. Its form lies over another that a wider search found at its site."}, {"member": "cell 3, site 80, from a later search", "note": "Its form leaves a lasting rearrangement of the film.", "r²SCAN": 0.24}, {"member": "cell 4, site 132", "r²SCAN": 0.09}, {"member": "cell 4, site 151", "r²SCAN": 0.36}, {"member": "cell 4, site 159", "note": "Its form leaves a lasting rearrangement of the film."}, {"member": "cell 4, site 79", "r²SCAN": 0.26}, {"member": "cell 5, site 146", "r²SCAN": 0.47}, {"member": "cell 5, site 170", "note": "Its form leaves a lasting rearrangement of the film.", "r²SCAN": 0.17}, {"member": "cell 5, site 77", "note": "Its form leaves a lasting rearrangement of the film.", "r²SCAN": 0.3}, {"member": "cell 5, site 92", "r²SCAN": -0.26}, {"member": "cell 6, site 108", "note": "Its form leaves a lasting rearrangement of the film.", "r²SCAN": 0.33}, {"member": "cell 6, site 131", "r²SCAN": 0.37}, {"member": "cell 6, site 140", "r²SCAN": 0.07}, {"member": "cell 6, site 99", "r²SCAN": -0.02}, {"member": "cell 7, site 111", "note": "Its form leaves a lasting rearrangement of the film. Its form lies over another that a wider search found at its site."}, {"member": "cell 7, site 149", "note": "Its form leaves a lasting rearrangement of the film.", "r²SCAN": 0.26}, {"member": "cell 7, site 160"}, {"member": "cell 7, site 90", "r²SCAN": 0.23}, {"member": "cell 8, site 120", "r²SCAN": 0.28}, {"member": "cell 8, site 147", "note": "Its form leaves a lasting rearrangement of the film."}, {"member": "cell 8, site 152", "note": "Its form leaves a lasting rearrangement of the film.", "r²SCAN": 0.23}]}, {"quantity": "the change from the perfect film in the number of the cell's O with an initial-state shift of over +0.8 eV at charge +2", "methods_and_checks": ["Plane-wave PAW DFT in VASP 6.6.1, with the potentials In_d, Ga_d_GW, Zn, O and H, at 450 eV, in a periodic amorphous cell of about 72 metal atoms, made self-consistent at the one k-point (¼, ¼, ¼). Each run begins with a rough one in PBEsol, which in a charged cell gives a BRMIX warning, as it starts from neutral atoms. Every run is a single point at a structure that r²SCAN relaxed in our DFT code, in a cell that a learned potential had quenched. A defect's structure is a minimum from a search about one site. It needn't be the lowest there, nor its charge the stable one. The cell has one defect for about 100 O, and a uniform background cancels any charge. Its O are matched to the perfect film's by the least movement, which also names any vacant site, and a distance from the defect is from the nearest of that site and its H. r²SCAN and LAK are meta-GGAs, and HSE06 is a screened hybrid. A shift is a core electron's binding energy, as XPS sees it, less its element's mean in the perfect cell. An initial-state shift has no hole, and is that of the depth of r²SCAN's 1s level, for the metals too. A shift with the hole comes from the cost in total energy of taking an electron from one atom's O 1s, In 3d, Ga 2p or Zn 2p shell and out of the cell, while the valence electrons relax, without spin, and the atoms and the other core electrons are held. That cost less the 1s level's depth is set against its mean over eight O, or two atoms of that metal, drawn at random from the perfect cell, and the difference is added to the initial-state shift. A defect's cell is aligned with the perfect one on the levels of the half of the atoms that lie furthest from the defect. The atoms described are any hydroxyl's O, the nearest metal to any H on metal and, where electrons are trapped, the nearby metal or pair of metals whose spheres gain most s electrons in r²SCAN. Beside an H, those must also match the metals that hold the electrons in our DFT code. If that leaves no O or no metal, the most changed one is added, which is that within 4 Å whose 1s level the defect moves most, up or down. In, Ga and Zn count as bonded to O within 2.65, 2.35 and 2.5 Å, and to H within 2.45, 2.2 and 2.25, and H to O within 1.3. An initial-state shift can have the wrong sign beside a defect: in our first 450 or so defects, r²SCAN's hole added 0.4 to 1.0 eV at a hydroxyl, and took 0.3 to 1.0 eV from a metal with trapped electrons, 0.2 ± 0.1 from a hydride's metal and 0.1 ± 0.2 from an O beside a vacancy. Beside a charged defect that was alone, with no free carriers, the shifts would be roughly 0.2 eV higher for each positive charge and lower for each negative one, which can be 100% of them, and that isn't added. The few drawn atoms leave the zero of the shifts with a hole unsure by about 0.04 eV, or 8% of a shift of 0.5 eV. In five defects' cells, a cutoff of 600 eV or four k-points moved r²SCAN's shifts by at most 0.01 eV, or 2% of their mean size. Between gases, such shifts were within about 5% of those of PySCF with all electrons, though each metal had only two or three gases. No larger cell was tried, and no second code has repeated a film. Against hydroxyls' measured O 1s shifts in eight crystalline hydroxides and oxyhydroxides, r²SCAN's were 14% (0.16 eV) off on average, mostly too small, which passes our bar of 25%. LAK's and HSE06's were 12% off. In amorphous InGaZnO₄, ZnGa₂O₄ and ZnAl₂O₄, seven separations of O 1s from a metal's line, less the same in that metal's own oxide, were 92% (0.23 eV) off in r²SCAN, which misses that bar, though the sources themselves scatter by 0.1 to 0.3 eV. The shifts of metal–metal bonds in GaSe and InSe had the right sign and were 33% too small, but are too few for a test. No shift at a vacancy or a hydride was checked."], "members": [{"member": "cell 1, site 106", "r²SCAN": 0.0}, {"member": "cell 1, site 144", "note": "Its form lies over another that a wider search found at its site. Its form relaxes to another structure in HSE06.", "r²SCAN": 0.0}, {"member": "cell 1, site 144, from a later search", "r²SCAN": 0.0}, {"member": "cell 1, site 74", "note": "Its form leaves a lasting rearrangement of the film.", "r²SCAN": 1.0}, {"member": "cell 1, site 85", "r²SCAN": 0.0}, {"member": "cell 2, site 107", "note": "Its form leaves a lasting rearrangement of the film.", "r²SCAN": 1.0}, {"member": "cell 2, site 152", "r²SCAN": 2.0}, {"member": "cell 2, site 155", "note": "Its form leaves a lasting rearrangement of the film.", "r²SCAN": 0.0}, {"member": "cell 2, site 84", "r²SCAN": 0.0}, {"member": "cell 3, site 115", "r²SCAN": 2.0}, {"member": "cell 3, site 140", "note": "Its form leaves a lasting rearrangement of the film.", "r²SCAN": 1.0}, {"member": "cell 3, site 146", "note": "Its form leaves a lasting rearrangement of the film. Its form lies over another that a wider search found at its site.", "r²SCAN": 0.0}, {"member": "cell 3, site 146, from a later search", "note": "Its form leaves a lasting rearrangement of the film.", "r²SCAN": 0.0}, {"member": "cell 3, site 80", "note": "Its form leaves a lasting rearrangement of the film. Its form lies over another that a wider search found at its site.", "r²SCAN": 2.0}, {"member": "cell 3, site 80, from a later search", "note": "Its form leaves a lasting rearrangement of the film.", "r²SCAN": 2.0}, {"member": "cell 4, site 132", "r²SCAN": 2.0}, {"member": "cell 4, site 151", "r²SCAN": 3.0}, {"member": "cell 4, site 159", "note": "Its form leaves a lasting rearrangement of the film.", "r²SCAN": 0.0}, {"member": "cell 4, site 79", "r²SCAN": 6.0}, {"member": "cell 5, site 146", "r²SCAN": 3.0}, {"member": "cell 5, site 170", "note": "Its form leaves a lasting rearrangement of the film.", "r²SCAN": 3.0}, {"member": "cell 5, site 77", "note": "Its form leaves a lasting rearrangement of the film.", "r²SCAN": 3.0}, {"member": "cell 5, site 92", "r²SCAN": 1.0}, {"member": "cell 6, site 108", "note": "Its form leaves a lasting rearrangement of the film.", "r²SCAN": 1.0}, {"member": "cell 6, site 131", "r²SCAN": 1.0}, {"member": "cell 6, site 140", "r²SCAN": 0.0}, {"member": "cell 6, site 99", "r²SCAN": 0.0}, {"member": "cell 7, site 111", "note": "Its form leaves a lasting rearrangement of the film. Its form lies over another that a wider search found at its site.", "r²SCAN": 2.0}, {"member": "cell 7, site 149", "note": "Its form leaves a lasting rearrangement of the film.", "r²SCAN": 2.0}, {"member": "cell 7, site 160", "r²SCAN": 2.0}, {"member": "cell 7, site 90", "r²SCAN": 0.0}, {"member": "cell 8, site 120", "r²SCAN": 1.0}, {"member": "cell 8, site 147", "note": "Its form leaves a lasting rearrangement of the film.", "r²SCAN": 3.0}, {"member": "cell 8, site 152", "note": "Its form leaves a lasting rearrangement of the film.", "r²SCAN": -1.0}]}, {"quantity": "the In 3d shift of a metal with a share of the trapped electrons at charge 0, with the hole, in eV", "methods_and_checks": ["Plane-wave PAW DFT in VASP 6.6.1, with the potentials In_d, Ga_d_GW, Zn, O and H, at 450 eV, in a periodic amorphous cell of about 72 metal atoms, made self-consistent at the one k-point (¼, ¼, ¼). Each run begins with a rough one in PBEsol, which in a charged cell gives a BRMIX warning, as it starts from neutral atoms. Every run is a single point at a structure that r²SCAN relaxed in our DFT code, in a cell that a learned potential had quenched. A defect's structure is a minimum from a search about one site. It needn't be the lowest there, nor its charge the stable one. The cell has one defect for about 100 O, and a uniform background cancels any charge. Its O are matched to the perfect film's by the least movement, which also names any vacant site, and a distance from the defect is from the nearest of that site and its H. r²SCAN and LAK are meta-GGAs, and HSE06 is a screened hybrid. A shift is a core electron's binding energy, as XPS sees it, less its element's mean in the perfect cell. An initial-state shift has no hole, and is that of the depth of r²SCAN's 1s level, for the metals too. A shift with the hole comes from the cost in total energy of taking an electron from one atom's O 1s, In 3d, Ga 2p or Zn 2p shell and out of the cell, while the valence electrons relax, without spin, and the atoms and the other core electrons are held. That cost less the 1s level's depth is set against its mean over eight O, or two atoms of that metal, drawn at random from the perfect cell, and the difference is added to the initial-state shift. A defect's cell is aligned with the perfect one on the levels of the half of the atoms that lie furthest from the defect. The atoms described are any hydroxyl's O, the nearest metal to any H on metal and, where electrons are trapped, the nearby metal or pair of metals whose spheres gain most s electrons in r²SCAN. Beside an H, those must also match the metals that hold the electrons in our DFT code. If that leaves no O or no metal, the most changed one is added, which is that within 4 Å whose 1s level the defect moves most, up or down. In, Ga and Zn count as bonded to O within 2.65, 2.35 and 2.5 Å, and to H within 2.45, 2.2 and 2.25, and H to O within 1.3. An initial-state shift can have the wrong sign beside a defect: in our first 450 or so defects, r²SCAN's hole added 0.4 to 1.0 eV at a hydroxyl, and took 0.3 to 1.0 eV from a metal with trapped electrons, 0.2 ± 0.1 from a hydride's metal and 0.1 ± 0.2 from an O beside a vacancy. Beside a charged defect that was alone, with no free carriers, the shifts would be roughly 0.2 eV higher for each positive charge and lower for each negative one, which can be 100% of them, and that isn't added. The few drawn atoms leave the zero of the shifts with a hole unsure by about 0.04 eV, or 8% of a shift of 0.5 eV. In five defects' cells, a cutoff of 600 eV or four k-points moved r²SCAN's shifts by at most 0.01 eV, or 2% of their mean size. Between gases, such shifts were within about 5% of those of PySCF with all electrons, though each metal had only two or three gases. No larger cell was tried, and no second code has repeated a film. Against hydroxyls' measured O 1s shifts in eight crystalline hydroxides and oxyhydroxides, r²SCAN's were 14% (0.16 eV) off on average, mostly too small, which passes our bar of 25%. LAK's and HSE06's were 12% off. In amorphous InGaZnO₄, ZnGa₂O₄ and ZnAl₂O₄, seven separations of O 1s from a metal's line, less the same in that metal's own oxide, were 92% (0.23 eV) off in r²SCAN, which misses that bar, though the sources themselves scatter by 0.1 to 0.3 eV. The shifts of metal–metal bonds in GaSe and InSe had the right sign and were 33% too small, but are too few for a test. No shift at a vacancy or a hydride was checked."], "members": [{"member": "cell 1, site 106, In 29 (4 O)", "r²SCAN": -0.36, "LAK": -0.36, "HSE06": -0.37}, {"member": "cell 1, site 106, In 5 (4 O)", "r²SCAN": 0.01, "LAK": 0.03, "HSE06": 0.0}, {"member": "cell 1, site 144, In 17 (3 O)", "r²SCAN": -0.36, "LAK": -0.37, "HSE06": -0.39}, {"member": "cell 1, site 74, In 14 (5 O)", "r²SCAN": -0.23, "LAK": -0.22, "HSE06": -0.28}, {"member": "cell 1, site 85, In 1 (5 O)", "note": "Its form leaves a lasting rearrangement of the film.", "r²SCAN": 0.08, "HSE06": 0.05}, {"member": "cell 1, site 85, In 27 (4 O)", "note": "Its form leaves a lasting rearrangement of the film.", "r²SCAN": -0.2, "LAK": -0.23, "HSE06": -0.22}, {"member": "cell 2, site 107, In 31 (4 O)", "note": "Its form leaves a lasting rearrangement of the film.", "r²SCAN": -0.45, "HSE06": -0.51}, {"member": "cell 2, site 155, In 15 (5 O)", "note": "Its form is shallow in r²SCAN, and may ionise in a larger cell.", "r²SCAN": -0.6, "LAK": -0.63, "HSE06": -0.7}, {"member": "cell 2, site 84, In 2 (5 O)", "note": "Its form is shallow in r²SCAN, and may ionise in a larger cell. Its form lies over another that a wider search found at its site.", "r²SCAN": -0.88, "LAK": -0.93, "HSE06": -1.03}, {"member": "cell 2, site 84, from a later search, In 0 (4 O)", "note": "Its form leaves a lasting rearrangement of the film.", "LAK": -0.5}, {"member": "cell 2, site 84, from a later search, In 2 (5 O)", "note": "Its form leaves a lasting rearrangement of the film.", "LAK": -0.5}, {"member": "cell 3, site 115, In 13 (4 O)", "r²SCAN": -0.18, "LAK": -0.28, "HSE06": -0.26}, {"member": "cell 3, site 80, In 24 (4 O)", "LAK": -0.26, "HSE06": -0.27}, {"member": "cell 3, site 80, In 35 (5 O)", "r²SCAN": 0.0, "LAK": -0.01, "HSE06": -0.07}, {"member": "cell 4, site 132, In 10 (3 O)", "note": "Its form leaves a lasting rearrangement of the film.", "r²SCAN": -0.24, "LAK": -0.29, "HSE06": -0.23}, {"member": "cell 4, site 132, In 34 (4 O)", "note": "Its form leaves a lasting rearrangement of the film.", "r²SCAN": 0.15, "LAK": 0.16}, {"member": "cell 4, site 159, In 13 (4 O)", "r²SCAN": -0.6, "LAK": -0.64}, {"member": "cell 4, site 159, In 17 (4 O)", "r²SCAN": -0.41, "LAK": -0.47, "HSE06": -0.48}, {"member": "cell 4, site 79, In 12 (4 O)", "r²SCAN": -0.03, "LAK": -0.02, "HSE06": -0.07}, {"member": "cell 5, site 146, In 11 (5 O)", "r²SCAN": -0.43, "LAK": -0.47}, {"member": "cell 5, site 170, In 15 (4 O)", "r²SCAN": 0.07, "LAK": 0.06, "HSE06": 0.05}, {"member": "cell 5, site 77, In 13 (4 O)", "r²SCAN": 0.06, "LAK": 0.07, "HSE06": 0.04}, {"member": "cell 5, site 92, In 8 (4 O)", "r²SCAN": -0.37, "LAK": -0.37, "HSE06": -0.42}, {"member": "cell 6, site 108, In 15 (3 O)", "r²SCAN": -0.31, "LAK": -0.33, "HSE06": -0.36}, {"member": "cell 6, site 131, In 18 (5 O)", "r²SCAN": -0.64}, {"member": "cell 6, site 131, In 25 (4 O)", "r²SCAN": -0.39, "LAK": -0.39, "HSE06": -0.45}, {"member": "cell 6, site 140, In 9 (3 O)", "r²SCAN": -0.28, "LAK": -0.31, "HSE06": -0.32}, {"member": "cell 6, site 99, In 33 (4 O)", "r²SCAN": 0.06, "HSE06": 0.04}, {"LAK": -0.57, "HSE06": -0.65}, {"r²SCAN": -0.22, "LAK": -0.2, "HSE06": -0.28}, {"member": "cell 7, site 149, In 28 (4 O)", "note": "Its form is shallow in r²SCAN, and may ionise in a larger cell.", "r²SCAN": -0.65, "HSE06": -0.78}, {"member": "cell 7, site 90, In 9 (3 O)", "LAK": -0.08, "HSE06": -0.17}, {"member": "cell 8, site 120, In 23 (4 O)", "r²SCAN": -0.08, "LAK": -0.07}, {"member": "cell 8, site 152, In 19 (5 O)", "r²SCAN": -0.27, "LAK": -0.3, "HSE06": -0.3}, {"member": "cell 8, site 152, In 20 (4 O)", "r²SCAN": -0.34, "LAK": -0.34, "HSE06": -0.36}]}, {"quantity": "the In 3d shift of the most changed metal within 4 Å at charge +2, with the hole, in eV", "methods_and_checks": ["Plane-wave PAW DFT in VASP 6.6.1, with the potentials In_d, Ga_d_GW, Zn, O and H, at 450 eV, in a periodic amorphous cell of about 72 metal atoms, made self-consistent at the one k-point (¼, ¼, ¼). Each run begins with a rough one in PBEsol, which in a charged cell gives a BRMIX warning, as it starts from neutral atoms. Every run is a single point at a structure that r²SCAN relaxed in our DFT code, in a cell that a learned potential had quenched. A defect's structure is a minimum from a search about one site. It needn't be the lowest there, nor its charge the stable one. The cell has one defect for about 100 O, and a uniform background cancels any charge. Its O are matched to the perfect film's by the least movement, which also names any vacant site, and a distance from the defect is from the nearest of that site and its H. r²SCAN and LAK are meta-GGAs, and HSE06 is a screened hybrid. A shift is a core electron's binding energy, as XPS sees it, less its element's mean in the perfect cell. An initial-state shift has no hole, and is that of the depth of r²SCAN's 1s level, for the metals too. A shift with the hole comes from the cost in total energy of taking an electron from one atom's O 1s, In 3d, Ga 2p or Zn 2p shell and out of the cell, while the valence electrons relax, without spin, and the atoms and the other core electrons are held. That cost less the 1s level's depth is set against its mean over eight O, or two atoms of that metal, drawn at random from the perfect cell, and the difference is added to the initial-state shift. A defect's cell is aligned with the perfect one on the levels of the half of the atoms that lie furthest from the defect. The atoms described are any hydroxyl's O, the nearest metal to any H on metal and, where electrons are trapped, the nearby metal or pair of metals whose spheres gain most s electrons in r²SCAN. Beside an H, those must also match the metals that hold the electrons in our DFT code. If that leaves no O or no metal, the most changed one is added, which is that within 4 Å whose 1s level the defect moves most, up or down. In, Ga and Zn count as bonded to O within 2.65, 2.35 and 2.5 Å, and to H within 2.45, 2.2 and 2.25, and H to O within 1.3. An initial-state shift can have the wrong sign beside a defect: in our first 450 or so defects, r²SCAN's hole added 0.4 to 1.0 eV at a hydroxyl, and took 0.3 to 1.0 eV from a metal with trapped electrons, 0.2 ± 0.1 from a hydride's metal and 0.1 ± 0.2 from an O beside a vacancy. Beside a charged defect that was alone, with no free carriers, the shifts would be roughly 0.2 eV higher for each positive charge and lower for each negative one, which can be 100% of them, and that isn't added. The few drawn atoms leave the zero of the shifts with a hole unsure by about 0.04 eV, or 8% of a shift of 0.5 eV. In five defects' cells, a cutoff of 600 eV or four k-points moved r²SCAN's shifts by at most 0.01 eV, or 2% of their mean size. Between gases, such shifts were within about 5% of those of PySCF with all electrons, though each metal had only two or three gases. No larger cell was tried, and no second code has repeated a film. Against hydroxyls' measured O 1s shifts in eight crystalline hydroxides and oxyhydroxides, r²SCAN's were 14% (0.16 eV) off on average, mostly too small, which passes our bar of 25%. LAK's and HSE06's were 12% off. In amorphous InGaZnO₄, ZnGa₂O₄ and ZnAl₂O₄, seven separations of O 1s from a metal's line, less the same in that metal's own oxide, were 92% (0.23 eV) off in r²SCAN, which misses that bar, though the sources themselves scatter by 0.1 to 0.3 eV. The shifts of metal–metal bonds in GaSe and InSe had the right sign and were 33% too small, but are too few for a test. No shift at a vacancy or a hydride was checked."], "members": [{"member": "cell 1, site 106, In 29 (4 O)", "r²SCAN": 0.25, "LAK": 0.26, "HSE06": 0.31}, {"member": "cell 1, site 85, In 27 (5 O)", "r²SCAN": 0.5, "LAK": 0.51, "HSE06": 0.57}, {"member": "cell 2, site 107, In 31 (5 O)", "note": "Its form leaves a lasting rearrangement of the film.", "r²SCAN": 0.45, "HSE06": 0.51}, {"member": "cell 2, site 152, In 16 (5 O)", "LAK": 0.74, "HSE06": 0.78}, {"member": "cell 3, site 115, In 13 (4 O)", "r²SCAN": 0.75, "LAK": 0.69, "HSE06": 0.81}, {"member": "cell 4, site 79, In 12 (4 O)", "r²SCAN": 0.81, "LAK": 0.81, "HSE06": 0.92}, {"member": "cell 5, site 77, In 16 (4 O)", "note": "Its form leaves a lasting rearrangement of the film.", "r²SCAN": 0.67, "HSE06": 0.75}, {"member": "cell 5, site 92, In 31 (6 O)", "r²SCAN": -0.77, "LAK": -0.81, "HSE06": -0.8}, {"member": "cell 6, site 131, In 16 (5 O)", "r²SCAN": 0.59, "LAK": 0.62, "HSE06": 0.64}, {"member": "cell 6, site 140, In 9 (4 O)", "r²SCAN": 0.48, "LAK": 0.47, "HSE06": 0.55}, {"member": "cell 6, site 99, In 8 (5 O)", "r²SCAN": 0.46, "LAK": 0.47, "HSE06": 0.53}, {"note": "Its form leaves a lasting rearrangement of the film. Its form lies over another that a wider search found at its site."}, {"member": "cell 7, site 149, In 21 (4 O)", "note": "Its form leaves a lasting rearrangement of the film.", "r²SCAN": 0.53, "LAK": 0.54, "HSE06": 0.57}, {"member": "cell 7, site 160, In 6 (5 O)", "r²SCAN": 0.15, "LAK": 0.18, "HSE06": 0.16}, {"member": "cell 7, site 90, In 9 (6 O)", "LAK": 0.72, "HSE06": 0.74}, {"note": "Its form leaves a lasting rearrangement of the film.", "r²SCAN": 0.17, "LAK": 0.17}, {"member": "cell 8, site 152, In 8 (5 O)", "note": "Its form leaves a lasting rearrangement of the film.", "r²SCAN": 0.28, "LAK": 0.31, "HSE06": 0.35}]}, {"quantity": "the O 1s shift of the most changed O within 4 Å at charge 0, with the hole, in eV", "methods_and_checks": ["Plane-wave PAW DFT in VASP 6.6.1, with the potentials In_d, Ga_d_GW, Zn, O and H, at 450 eV, in a periodic amorphous cell of about 72 metal atoms, made self-consistent at the one k-point (¼, ¼, ¼). Each run begins with a rough one in PBEsol, which in a charged cell gives a BRMIX warning, as it starts from neutral atoms. Every run is a single point at a structure that r²SCAN relaxed in our DFT code, in a cell that a learned potential had quenched. A defect's structure is a minimum from a search about one site. It needn't be the lowest there, nor its charge the stable one. The cell has one defect for about 100 O, and a uniform background cancels any charge. Its O are matched to the perfect film's by the least movement, which also names any vacant site, and a distance from the defect is from the nearest of that site and its H. r²SCAN and LAK are meta-GGAs, and HSE06 is a screened hybrid. A shift is a core electron's binding energy, as XPS sees it, less its element's mean in the perfect cell. An initial-state shift has no hole, and is that of the depth of r²SCAN's 1s level, for the metals too. A shift with the hole comes from the cost in total energy of taking an electron from one atom's O 1s, In 3d, Ga 2p or Zn 2p shell and out of the cell, while the valence electrons relax, without spin, and the atoms and the other core electrons are held. That cost less the 1s level's depth is set against its mean over eight O, or two atoms of that metal, drawn at random from the perfect cell, and the difference is added to the initial-state shift. A defect's cell is aligned with the perfect one on the levels of the half of the atoms that lie furthest from the defect. The atoms described are any hydroxyl's O, the nearest metal to any H on metal and, where electrons are trapped, the nearby metal or pair of metals whose spheres gain most s electrons in r²SCAN. Beside an H, those must also match the metals that hold the electrons in our DFT code. If that leaves no O or no metal, the most changed one is added, which is that within 4 Å whose 1s level the defect moves most, up or down. In, Ga and Zn count as bonded to O within 2.65, 2.35 and 2.5 Å, and to H within 2.45, 2.2 and 2.25, and H to O within 1.3. An initial-state shift can have the wrong sign beside a defect: in our first 450 or so defects, r²SCAN's hole added 0.4 to 1.0 eV at a hydroxyl, and took 0.3 to 1.0 eV from a metal with trapped electrons, 0.2 ± 0.1 from a hydride's metal and 0.1 ± 0.2 from an O beside a vacancy. Beside a charged defect that was alone, with no free carriers, the shifts would be roughly 0.2 eV higher for each positive charge and lower for each negative one, which can be 100% of them, and that isn't added. The few drawn atoms leave the zero of the shifts with a hole unsure by about 0.04 eV, or 8% of a shift of 0.5 eV. In five defects' cells, a cutoff of 600 eV or four k-points moved r²SCAN's shifts by at most 0.01 eV, or 2% of their mean size. Between gases, such shifts were within about 5% of those of PySCF with all electrons, though each metal had only two or three gases. No larger cell was tried, and no second code has repeated a film. Against hydroxyls' measured O 1s shifts in eight crystalline hydroxides and oxyhydroxides, r²SCAN's were 14% (0.16 eV) off on average, mostly too small, which passes our bar of 25%. LAK's and HSE06's were 12% off. In amorphous InGaZnO₄, ZnGa₂O₄ and ZnAl₂O₄, seven separations of O 1s from a metal's line, less the same in that metal's own oxide, were 92% (0.23 eV) off in r²SCAN, which misses that bar, though the sources themselves scatter by 0.1 to 0.3 eV. The shifts of metal–metal bonds in GaSe and InSe had the right sign and were 33% too small, but are too few for a test. No shift at a vacancy or a hydride was checked."], "members": [{"member": "cell 1, site 106, O 93 (In3Ga)", "r²SCAN": 0.47}, {"member": "cell 1, site 144, O 155 (In2Ga)", "LAK": 0.16}, {"member": "cell 1, site 74, O 77 (In3)", "r²SCAN": -0.17, "LAK": -0.18}, {"member": "cell 1, site 85, O 169 (In3Zn)", "note": "Its form leaves a lasting rearrangement of the film.", "r²SCAN": 0.32, "LAK": 0.32, "HSE06": 0.31}, {"member": "cell 2, site 107, O 125 (In2Zn)", "note": "Its form leaves a lasting rearrangement of the film.", "r²SCAN": -0.7, "LAK": -0.75, "HSE06": -0.73}, {"member": "cell 2, site 152, O 124 (In2Zn)"}, {"member": "cell 2, site 155, O 78 (In2GaZn)", "note": "Its form is shallow in r²SCAN, and may ionise in a larger cell.", "r²SCAN": 0.2}, {"member": "cell 2, site 84, O 79 (In2Ga)", "note": "Its form is shallow in r²SCAN, and may ionise in a larger cell. Its form lies over another that a wider search found at its site.", "r²SCAN": -0.47, "HSE06": -0.47}, {"note": "Its form leaves a lasting rearrangement of the film."}, {"member": "cell 3, site 115, O 89 (InZn3)", "r²SCAN": -0.02, "LAK": -0.06, "HSE06": -0.08}, {"member": "cell 3, site 140, O 79 (InGaZn2)", "LAK": -0.15, "HSE06": -0.17}, {"member": "cell 3, site 146, O 159 (In2Ga)", "r²SCAN": -0.25, "LAK": -0.26, "HSE06": -0.28}, {"member": "cell 3, site 80, O 94 (In2GaZn)", "r²SCAN": 0.47, "HSE06": 0.46}, {"member": "cell 4, site 132, O 113 (In2Zn)", "note": "Its form leaves a lasting rearrangement of the film.", "r²SCAN": -0.72, "LAK": -0.72, "HSE06": -0.75}, {"member": "cell 4, site 151, O 145 (InGa2)", "r²SCAN": 0.09, "LAK": 0.08, "HSE06": 0.08}, {"member": "cell 4, site 159, O 87 (In4)", "r²SCAN": -0.04, "LAK": -0.04, "HSE06": -0.01}, {"member": "cell 4, site 79, O 127 (In2Zn)", "r²SCAN": -0.41, "LAK": -0.41, "HSE06": -0.43}, {"member": "cell 5, site 146, O 161 (In2GaZn)", "r²SCAN": -0.35, "LAK": -0.4, "HSE06": -0.4}, {"member": "cell 5, site 170, O 151 (In2GaZn)", "r²SCAN": 0.18, "LAK": 0.16, "HSE06": 0.15}, {"member": "cell 5, site 77, O 93 (In2Zn2)", "r²SCAN": 0.48, "LAK": 0.46, "HSE06": 0.45}, {"member": "cell 5, site 92, O 120 (In3)", "r²SCAN": -0.6, "LAK": -0.61, "HSE06": -0.65}, {"member": "cell 6, site 108, O 138 (In2GaZn)", "r²SCAN": 0.02, "LAK": -0.03, "HSE06": 0.02}, {"member": "cell 6, site 131, O 142 (In4)", "r²SCAN": -0.1, "HSE06": -0.09}, {"member": "cell 6, site 140, O 105 (In3Ga)", "r²SCAN": -0.48, "LAK": -0.48}, {"member": "cell 6, site 99, O 153 (InGaZn)", "r²SCAN": 0.05, "LAK": 0.04, "HSE06": 0.04}, {"r²SCAN": 0.26, "LAK": 0.22, "HSE06": 0.25}, {"member": "cell 7, site 149, O 76 (In4)", "note": "Its form is shallow in r²SCAN, and may ionise in a larger cell.", "r²SCAN": 0.35, "LAK": 0.32, "HSE06": 0.36}, {"member": "cell 7, site 160, O 145 (In2Ga)", "r²SCAN": 0.1, "HSE06": 0.1}, {"member": "cell 7, site 90, O 72 (In3Zn)", "LAK": -0.2, "HSE06": -0.2}, {"member": "cell 8, site 120, O 137 (InGaZn2)", "r²SCAN": 0.29, "LAK": 0.26, "HSE06": 0.28}, {"member": "cell 8, site 126, O 152 (InGaZn)", "r²SCAN": -0.18, "HSE06": -0.2}, {"LAK": -0.1}, {"member": "cell 8, site 152, O 154 (In3Zn)", "r²SCAN": -0.43, "LAK": -0.48, "HSE06": -0.46}]}, {"quantity": "the O 1s shift of the most changed O within 4 Å at charge +2, with the hole, in eV", "methods_and_checks": ["Plane-wave PAW DFT in VASP 6.6.1, with the potentials In_d, Ga_d_GW, Zn, O and H, at 450 eV, in a periodic amorphous cell of about 72 metal atoms, made self-consistent at the one k-point (¼, ¼, ¼). Each run begins with a rough one in PBEsol, which in a charged cell gives a BRMIX warning, as it starts from neutral atoms. Every run is a single point at a structure that r²SCAN relaxed in our DFT code, in a cell that a learned potential had quenched. A defect's structure is a minimum from a search about one site. It needn't be the lowest there, nor its charge the stable one. The cell has one defect for about 100 O, and a uniform background cancels any charge. Its O are matched to the perfect film's by the least movement, which also names any vacant site, and a distance from the defect is from the nearest of that site and its H. r²SCAN and LAK are meta-GGAs, and HSE06 is a screened hybrid. A shift is a core electron's binding energy, as XPS sees it, less its element's mean in the perfect cell. An initial-state shift has no hole, and is that of the depth of r²SCAN's 1s level, for the metals too. A shift with the hole comes from the cost in total energy of taking an electron from one atom's O 1s, In 3d, Ga 2p or Zn 2p shell and out of the cell, while the valence electrons relax, without spin, and the atoms and the other core electrons are held. That cost less the 1s level's depth is set against its mean over eight O, or two atoms of that metal, drawn at random from the perfect cell, and the difference is added to the initial-state shift. A defect's cell is aligned with the perfect one on the levels of the half of the atoms that lie furthest from the defect. The atoms described are any hydroxyl's O, the nearest metal to any H on metal and, where electrons are trapped, the nearby metal or pair of metals whose spheres gain most s electrons in r²SCAN. Beside an H, those must also match the metals that hold the electrons in our DFT code. If that leaves no O or no metal, the most changed one is added, which is that within 4 Å whose 1s level the defect moves most, up or down. In, Ga and Zn count as bonded to O within 2.65, 2.35 and 2.5 Å, and to H within 2.45, 2.2 and 2.25, and H to O within 1.3. An initial-state shift can have the wrong sign beside a defect: in our first 450 or so defects, r²SCAN's hole added 0.4 to 1.0 eV at a hydroxyl, and took 0.3 to 1.0 eV from a metal with trapped electrons, 0.2 ± 0.1 from a hydride's metal and 0.1 ± 0.2 from an O beside a vacancy. Beside a charged defect that was alone, with no free carriers, the shifts would be roughly 0.2 eV higher for each positive charge and lower for each negative one, which can be 100% of them, and that isn't added. The few drawn atoms leave the zero of the shifts with a hole unsure by about 0.04 eV, or 8% of a shift of 0.5 eV. In five defects' cells, a cutoff of 600 eV or four k-points moved r²SCAN's shifts by at most 0.01 eV, or 2% of their mean size. Between gases, such shifts were within about 5% of those of PySCF with all electrons, though each metal had only two or three gases. No larger cell was tried, and no second code has repeated a film. Against hydroxyls' measured O 1s shifts in eight crystalline hydroxides and oxyhydroxides, r²SCAN's were 14% (0.16 eV) off on average, mostly too small, which passes our bar of 25%. LAK's and HSE06's were 12% off. In amorphous InGaZnO₄, ZnGa₂O₄ and ZnAl₂O₄, seven separations of O 1s from a metal's line, less the same in that metal's own oxide, were 92% (0.23 eV) off in r²SCAN, which misses that bar, though the sources themselves scatter by 0.1 to 0.3 eV. The shifts of metal–metal bonds in GaSe and InSe had the right sign and were 33% too small, but are too few for a test. No shift at a vacancy or a hydride was checked."], "members": [{"member": "cell 1, site 106, O 97 (In2Ga)", "LAK": 0.5, "HSE06": 0.47}, {"member": "cell 1, site 144, O 127 (In2Ga)", "note": "Its form lies over another that a wider search found at its site. Its form relaxes to another structure in HSE06.", "r²SCAN": 0.63, "LAK": 0.67}, {"member": "cell 1, site 144, from a later search, O 127 (In2Ga)", "r²SCAN": 0.61, "LAK": 0.65, "HSE06": 0.65}, {"member": "cell 1, site 74, O 148 (Ga2Zn2)", "note": "Its form leaves a lasting rearrangement of the film.", "r²SCAN": 0.37, "LAK": 0.35, "HSE06": 0.34}, {"member": "cell 1, site 85, O 85 (In3Ga)", "r²SCAN": 0.27, "LAK": 0.27, "HSE06": 0.31}, {"member": "cell 2, site 107, O 100 (In3Zn)", "note": "Its form leaves a lasting rearrangement of the film.", "r²SCAN": 0.6, "LAK": 0.61, "HSE06": 0.63}, {"member": "cell 2, site 152, O 114 (In3)", "r²SCAN": -1.02, "LAK": -1.01, "HSE06": -1.04}, {"member": "cell 2, site 155, O 136 (InGaZn)", "note": "Its form leaves a lasting rearrangement of the film.", "LAK": 0.09}, {"r²SCAN": 0.4, "LAK": 0.4}, {"r²SCAN": 0.4, "LAK": 0.39, "HSE06": 0.43}, {"member": "cell 3, site 140, O 152 (InZn3)", "note": "Its form leaves a lasting rearrangement of the film.", "r²SCAN": -0.28, "LAK": -0.33, "HSE06": -0.34}, {"member": "cell 3, site 146, O 108 (InGaZn)", "note": "Its form leaves a lasting rearrangement of the film. Its form lies over another that a wider search found at its site.", "r²SCAN": 0.35, "LAK": 0.34, "HSE06": 0.34}, {"member": "cell 3, site 146, from a later search, O 108 (InGaZn)", "note": "Its form leaves a lasting rearrangement of the film.", "r²SCAN": 0.36, "LAK": 0.34, "HSE06": 0.35}, {"member": "cell 3, site 80, O 94 (In2GaZn)", "note": "Its form leaves a lasting rearrangement of the film. Its form lies over another that a wider search found at its site.", "r²SCAN": 0.54, "LAK": 0.54, "HSE06": 0.54}, {"member": "cell 3, site 80, from a later search, O 94 (In2GaZn)", "note": "Its form leaves a lasting rearrangement of the film.", "r²SCAN": 0.88, "LAK": 0.87, "HSE06": 0.91}, {"member": "cell 4, site 132, O 152 (InGaZn)", "r²SCAN": 0.22, "LAK": 0.25, "HSE06": 0.23}, {"member": "cell 4, site 151, O 145 (In2Ga2)", "r²SCAN": 0.64}, {"member": "cell 4, site 159, O 120 (In2Zn2)", "note": "Its form leaves a lasting rearrangement of the film.", "r²SCAN": 0.38, "LAK": 0.36, "HSE06": 0.38}, {"member": "cell 4, site 79, O 95 (In2Zn2)", "r²SCAN": 0.31, "LAK": 0.32, "HSE06": 0.34}, {"member": "cell 5, site 146, O 98 (InGa2Zn)", "r²SCAN": 1.11, "LAK": 1.13, "HSE06": 1.16}, {"member": "cell 5, site 170, O 126 (InGaZn2)", "note": "Its form leaves a lasting rearrangement of the film.", "r²SCAN": 0.84, "LAK": 0.83, "HSE06": 0.85}, {"member": "cell 5, site 77, O 128 (In4)", "note": "Its form leaves a lasting rearrangement of the film.", "r²SCAN": 0.58, "LAK": 0.58, "HSE06": 0.64}, {"member": "cell 5, site 92, O 82 (In2Ga)", "r²SCAN": -0.15, "HSE06": -0.17}, {"member": "cell 6, site 108, O 126 (InGaZn2)", "note": "Its form leaves a lasting rearrangement of the film.", "r²SCAN": 0.33, "LAK": 0.31, "HSE06": 0.32}, {"member": "cell 6, site 131, O 117 (In4)", "LAK": 0.15}, {"member": "cell 6, site 140, O 159 (InGaZn)", "r²SCAN": 0.65, "HSE06": 0.7}, {"member": "cell 6, site 99, O 153 (InGaZn)", "r²SCAN": 0.27, "LAK": 0.27, "HSE06": 0.28}, {"note": "Its form leaves a lasting rearrangement of the film. Its form lies over another that a wider search found at its site.", "r²SCAN": 0.06, "LAK": 0.09}, {"member": "cell 7, site 149, O 160 (In2Zn2)", "note": "Its form leaves a lasting rearrangement of the film.", "r²SCAN": 0.32, "LAK": 0.31, "HSE06": 0.31}, {"member": "cell 7, site 160, O 123 (InGa2Zn)", "r²SCAN": 1.08, "LAK": 1.1, "HSE06": 1.12}, {"member": "cell 7, site 90, O 152 (In2GaZn)", "r²SCAN": 0.5, "HSE06": 0.54}, {"member": "cell 8, site 120, O 125 (InGa2)", "r²SCAN": 0.65, "LAK": 0.69}, {"note": "Its form leaves a lasting rearrangement of the film.", "LAK": 0.7, "HSE06": 0.7}, {"member": "cell 8, site 152, O 154 (In3Zn)", "note": "Its form leaves a lasting rearrangement of the film.", "r²SCAN": 0.16, "LAK": 0.15, "HSE06": 0.16}]}, {"quantity": "the Zn 2p shift of the most changed metal within 4 Å at charge +2, with the hole, in eV", "methods_and_checks": ["Plane-wave PAW DFT in VASP 6.6.1, with the potentials In_d, Ga_d_GW, Zn, O and H, at 450 eV, in a periodic amorphous cell of about 72 metal atoms, made self-consistent at the one k-point (¼, ¼, ¼). Each run begins with a rough one in PBEsol, which in a charged cell gives a BRMIX warning, as it starts from neutral atoms. Every run is a single point at a structure that r²SCAN relaxed in our DFT code, in a cell that a learned potential had quenched. A defect's structure is a minimum from a search about one site. It needn't be the lowest there, nor its charge the stable one. The cell has one defect for about 100 O, and a uniform background cancels any charge. Its O are matched to the perfect film's by the least movement, which also names any vacant site, and a distance from the defect is from the nearest of that site and its H. r²SCAN and LAK are meta-GGAs, and HSE06 is a screened hybrid. A shift is a core electron's binding energy, as XPS sees it, less its element's mean in the perfect cell. An initial-state shift has no hole, and is that of the depth of r²SCAN's 1s level, for the metals too. A shift with the hole comes from the cost in total energy of taking an electron from one atom's O 1s, In 3d, Ga 2p or Zn 2p shell and out of the cell, while the valence electrons relax, without spin, and the atoms and the other core electrons are held. That cost less the 1s level's depth is set against its mean over eight O, or two atoms of that metal, drawn at random from the perfect cell, and the difference is added to the initial-state shift. A defect's cell is aligned with the perfect one on the levels of the half of the atoms that lie furthest from the defect. The atoms described are any hydroxyl's O, the nearest metal to any H on metal and, where electrons are trapped, the nearby metal or pair of metals whose spheres gain most s electrons in r²SCAN. Beside an H, those must also match the metals that hold the electrons in our DFT code. If that leaves no O or no metal, the most changed one is added, which is that within 4 Å whose 1s level the defect moves most, up or down. In, Ga and Zn count as bonded to O within 2.65, 2.35 and 2.5 Å, and to H within 2.45, 2.2 and 2.25, and H to O within 1.3. An initial-state shift can have the wrong sign beside a defect: in our first 450 or so defects, r²SCAN's hole added 0.4 to 1.0 eV at a hydroxyl, and took 0.3 to 1.0 eV from a metal with trapped electrons, 0.2 ± 0.1 from a hydride's metal and 0.1 ± 0.2 from an O beside a vacancy. Beside a charged defect that was alone, with no free carriers, the shifts would be roughly 0.2 eV higher for each positive charge and lower for each negative one, which can be 100% of them, and that isn't added. The few drawn atoms leave the zero of the shifts with a hole unsure by about 0.04 eV, or 8% of a shift of 0.5 eV. In five defects' cells, a cutoff of 600 eV or four k-points moved r²SCAN's shifts by at most 0.01 eV, or 2% of their mean size. Between gases, such shifts were within about 5% of those of PySCF with all electrons, though each metal had only two or three gases. No larger cell was tried, and no second code has repeated a film. Against hydroxyls' measured O 1s shifts in eight crystalline hydroxides and oxyhydroxides, r²SCAN's were 14% (0.16 eV) off on average, mostly too small, which passes our bar of 25%. LAK's and HSE06's were 12% off. In amorphous InGaZnO₄, ZnGa₂O₄ and ZnAl₂O₄, seven separations of O 1s from a metal's line, less the same in that metal's own oxide, were 92% (0.23 eV) off in r²SCAN, which misses that bar, though the sources themselves scatter by 0.1 to 0.3 eV. The shifts of metal–metal bonds in GaSe and InSe had the right sign and were 33% too small, but are too few for a test. No shift at a vacancy or a hydride was checked."], "members": [{"member": "cell 1, site 144, Zn 68 (3 O)", "note": "Its form lies over another that a wider search found at its site. Its form relaxes to another structure in HSE06.", "LAK": 0.59, "HSE06": 0.61}, {"member": "cell 1, site 144, from a later search, Zn 68 (4 O)"}, {"member": "cell 1, site 74, Zn 58 (4 O)", "note": "Its form leaves a lasting rearrangement of the film.", "LAK": 0.27, "HSE06": 0.23}, {"member": "cell 2, site 155, Zn 66 (3 O)", "note": "Its form leaves a lasting rearrangement of the film.", "r²SCAN": 0.48, "LAK": 0.45, "HSE06": 0.53}, {"member": "cell 2, site 84, Zn 65 (5 O)", "r²SCAN": 0.24, "LAK": 0.23, "HSE06": 0.26}, {"member": "cell 3, site 140, Zn 68 (4 O)", "note": "Its form leaves a lasting rearrangement of the film."}, {"member": "cell 3, site 146, from a later search, Zn 70 (4 O)", "note": "Its form leaves a lasting rearrangement of the film.", "r²SCAN": 0.39, "LAK": 0.43, "HSE06": 0.41}, {"member": "cell 4, site 132, Zn 59 (4 O)", "LAK": 0.1, "HSE06": 0.15}, {"member": "cell 4, site 159, Zn 67 (4 O)", "note": "Its form leaves a lasting rearrangement of the film.", "r²SCAN": 0.43, "LAK": 0.43, "HSE06": 0.47}, {"member": "cell 5, site 170, Zn 62 (4 O)", "note": "Its form leaves a lasting rearrangement of the film.", "r²SCAN": 0.37, "LAK": 0.38, "HSE06": 0.39}, {"member": "cell 6, site 108, Zn 57 (4 O)", "note": "Its form leaves a lasting rearrangement of the film.", "r²SCAN": 0.24, "LAK": 0.24, "HSE06": 0.24}, {"member": "cell 8, site 120, Zn 59 (3 O)", "r²SCAN": 0.99, "LAK": 1.01, "HSE06": 1.06}]}, {"quantity": "the Zn 2p shift of a metal with a share of the trapped electrons at charge 0, with the hole, in eV", "methods_and_checks": ["Plane-wave PAW DFT in VASP 6.6.1, with the potentials In_d, Ga_d_GW, Zn, O and H, at 450 eV, in a periodic amorphous cell of about 72 metal atoms, made self-consistent at the one k-point (¼, ¼, ¼). Each run begins with a rough one in PBEsol, which in a charged cell gives a BRMIX warning, as it starts from neutral atoms. Every run is a single point at a structure that r²SCAN relaxed in our DFT code, in a cell that a learned potential had quenched. A defect's structure is a minimum from a search about one site. It needn't be the lowest there, nor its charge the stable one. The cell has one defect for about 100 O, and a uniform background cancels any charge. Its O are matched to the perfect film's by the least movement, which also names any vacant site, and a distance from the defect is from the nearest of that site and its H. r²SCAN and LAK are meta-GGAs, and HSE06 is a screened hybrid. A shift is a core electron's binding energy, as XPS sees it, less its element's mean in the perfect cell. An initial-state shift has no hole, and is that of the depth of r²SCAN's 1s level, for the metals too. A shift with the hole comes from the cost in total energy of taking an electron from one atom's O 1s, In 3d, Ga 2p or Zn 2p shell and out of the cell, while the valence electrons relax, without spin, and the atoms and the other core electrons are held. That cost less the 1s level's depth is set against its mean over eight O, or two atoms of that metal, drawn at random from the perfect cell, and the difference is added to the initial-state shift. A defect's cell is aligned with the perfect one on the levels of the half of the atoms that lie furthest from the defect. The atoms described are any hydroxyl's O, the nearest metal to any H on metal and, where electrons are trapped, the nearby metal or pair of metals whose spheres gain most s electrons in r²SCAN. Beside an H, those must also match the metals that hold the electrons in our DFT code. If that leaves no O or no metal, the most changed one is added, which is that within 4 Å whose 1s level the defect moves most, up or down. In, Ga and Zn count as bonded to O within 2.65, 2.35 and 2.5 Å, and to H within 2.45, 2.2 and 2.25, and H to O within 1.3. An initial-state shift can have the wrong sign beside a defect: in our first 450 or so defects, r²SCAN's hole added 0.4 to 1.0 eV at a hydroxyl, and took 0.3 to 1.0 eV from a metal with trapped electrons, 0.2 ± 0.1 from a hydride's metal and 0.1 ± 0.2 from an O beside a vacancy. Beside a charged defect that was alone, with no free carriers, the shifts would be roughly 0.2 eV higher for each positive charge and lower for each negative one, which can be 100% of them, and that isn't added. The few drawn atoms leave the zero of the shifts with a hole unsure by about 0.04 eV, or 8% of a shift of 0.5 eV. In five defects' cells, a cutoff of 600 eV or four k-points moved r²SCAN's shifts by at most 0.01 eV, or 2% of their mean size. Between gases, such shifts were within about 5% of those of PySCF with all electrons, though each metal had only two or three gases. No larger cell was tried, and no second code has repeated a film. Against hydroxyls' measured O 1s shifts in eight crystalline hydroxides and oxyhydroxides, r²SCAN's were 14% (0.16 eV) off on average, mostly too small, which passes our bar of 25%. LAK's and HSE06's were 12% off. In amorphous InGaZnO₄, ZnGa₂O₄ and ZnAl₂O₄, seven separations of O 1s from a metal's line, less the same in that metal's own oxide, were 92% (0.23 eV) off in r²SCAN, which misses that bar, though the sources themselves scatter by 0.1 to 0.3 eV. The shifts of metal–metal bonds in GaSe and InSe had the right sign and were 33% too small, but are too few for a test. No shift at a vacancy or a hydride was checked."], "members": [{"member": "cell 1, site 74, Zn 69 (3 O)", "r²SCAN": 0.24, "LAK": 0.28, "HSE06": 0.18}, {"member": "cell 2, site 84, Zn 65 (3 O)", "note": "Its form is shallow in r²SCAN, and may ionise in a larger cell. Its form lies over another that a wider search found at its site.", "LAK": -0.23}, {"member": "cell 3, site 115, Zn 58 (3 O)", "r²SCAN": 0.02, "LAK": -0.05, "HSE06": -0.02}, {"member": "cell 3, site 146, Zn 64 (2 O)", "r²SCAN": 0.5, "LAK": 0.48, "HSE06": 0.48}, {"member": "cell 5, site 77, Zn 68 (3 O)", "r²SCAN": 0.48, "LAK": 0.46, "HSE06": 0.46}, {"member": "cell 7, site 149, Zn 67 (3 O)", "note": "Its form is shallow in r²SCAN, and may ionise in a larger cell.", "r²SCAN": -0.31, "LAK": -0.38, "HSE06": -0.42}]}, {"quantity": "the Ga 2p shift of a metal with a share of the trapped electrons at charge 0, with the hole, in eV", "methods_and_checks": ["Plane-wave PAW DFT in VASP 6.6.1, with the potentials In_d, Ga_d_GW, Zn, O and H, at 450 eV, in a periodic amorphous cell of about 72 metal atoms, made self-consistent at the one k-point (¼, ¼, ¼). Each run begins with a rough one in PBEsol, which in a charged cell gives a BRMIX warning, as it starts from neutral atoms. Every run is a single point at a structure that r²SCAN relaxed in our DFT code, in a cell that a learned potential had quenched. A defect's structure is a minimum from a search about one site. It needn't be the lowest there, nor its charge the stable one. The cell has one defect for about 100 O, and a uniform background cancels any charge. Its O are matched to the perfect film's by the least movement, which also names any vacant site, and a distance from the defect is from the nearest of that site and its H. r²SCAN and LAK are meta-GGAs, and HSE06 is a screened hybrid. A shift is a core electron's binding energy, as XPS sees it, less its element's mean in the perfect cell. An initial-state shift has no hole, and is that of the depth of r²SCAN's 1s level, for the metals too. A shift with the hole comes from the cost in total energy of taking an electron from one atom's O 1s, In 3d, Ga 2p or Zn 2p shell and out of the cell, while the valence electrons relax, without spin, and the atoms and the other core electrons are held. That cost less the 1s level's depth is set against its mean over eight O, or two atoms of that metal, drawn at random from the perfect cell, and the difference is added to the initial-state shift. A defect's cell is aligned with the perfect one on the levels of the half of the atoms that lie furthest from the defect. The atoms described are any hydroxyl's O, the nearest metal to any H on metal and, where electrons are trapped, the nearby metal or pair of metals whose spheres gain most s electrons in r²SCAN. Beside an H, those must also match the metals that hold the electrons in our DFT code. If that leaves no O or no metal, the most changed one is added, which is that within 4 Å whose 1s level the defect moves most, up or down. In, Ga and Zn count as bonded to O within 2.65, 2.35 and 2.5 Å, and to H within 2.45, 2.2 and 2.25, and H to O within 1.3. An initial-state shift can have the wrong sign beside a defect: in our first 450 or so defects, r²SCAN's hole added 0.4 to 1.0 eV at a hydroxyl, and took 0.3 to 1.0 eV from a metal with trapped electrons, 0.2 ± 0.1 from a hydride's metal and 0.1 ± 0.2 from an O beside a vacancy. Beside a charged defect that was alone, with no free carriers, the shifts would be roughly 0.2 eV higher for each positive charge and lower for each negative one, which can be 100% of them, and that isn't added. The few drawn atoms leave the zero of the shifts with a hole unsure by about 0.04 eV, or 8% of a shift of 0.5 eV. In five defects' cells, a cutoff of 600 eV or four k-points moved r²SCAN's shifts by at most 0.01 eV, or 2% of their mean size. Between gases, such shifts were within about 5% of those of PySCF with all electrons, though each metal had only two or three gases. No larger cell was tried, and no second code has repeated a film. Against hydroxyls' measured O 1s shifts in eight crystalline hydroxides and oxyhydroxides, r²SCAN's were 14% (0.16 eV) off on average, mostly too small, which passes our bar of 25%. LAK's and HSE06's were 12% off. In amorphous InGaZnO₄, ZnGa₂O₄ and ZnAl₂O₄, seven separations of O 1s from a metal's line, less the same in that metal's own oxide, were 92% (0.23 eV) off in r²SCAN, which misses that bar, though the sources themselves scatter by 0.1 to 0.3 eV. The shifts of metal–metal bonds in GaSe and InSe had the right sign and were 33% too small, but are too few for a test. No shift at a vacancy or a hydride was checked."], "members": [{"member": "cell 2, site 152, Ga 43 (3 O)", "r²SCAN": -0.22, "HSE06": -0.23}, {"member": "cell 2, site 152, Ga 49 (3 O)", "r²SCAN": -0.18, "LAK": -0.22, "HSE06": -0.17}, {"member": "cell 2, site 155, Ga 46 (3 O)", "note": "Its form is shallow in r²SCAN, and may ionise in a larger cell.", "r²SCAN": -0.33, "LAK": -0.36, "HSE06": -0.37}, {"member": "cell 3, site 140, Ga 38 (3 O)", "r²SCAN": -0.3, "LAK": -0.31, "HSE06": -0.35}, {"member": "cell 3, site 146, Ga 46 (3 O)"}, {"member": "cell 4, site 151, Ga 47 (4 O)", "r²SCAN": -0.32, "LAK": -0.31, "HSE06": -0.38}, {"member": "cell 4, site 79, Ga 42 (3 O)", "LAK": -0.58, "HSE06": -0.5}, {"member": "cell 5, site 146, Ga 42 (3 O)", "r²SCAN": -0.53, "LAK": -0.55, "HSE06": -0.55}, {"member": "cell 5, site 170, Ga 53 (3 O)", "r²SCAN": 0.07, "LAK": 0.04, "HSE06": 0.09}, {"member": "cell 5, site 92, Ga 41 (3 O)", "r²SCAN": -0.57, "LAK": -0.65, "HSE06": -0.59}, {"member": "cell 6, site 108, Ga 41 (4 O)", "r²SCAN": -0.05, "LAK": -0.05, "HSE06": -0.07}, {"member": "cell 6, site 140, Ga 40 (3 O)", "r²SCAN": -0.41, "LAK": -0.43, "HSE06": -0.43}, {"member": "cell 6, site 99, Ga 36 (3 O)", "r²SCAN": -0.02, "LAK": -0.07, "HSE06": 0.0}, {"member": "cell 7, site 160, Ga 37 (3 O)", "r²SCAN": -0.07, "LAK": -0.03, "HSE06": -0.09}, {"member": "cell 7, site 160, Ga 42 (3 O)", "r²SCAN": -0.31, "LAK": -0.34, "HSE06": -0.33}, {"member": "cell 7, site 90, Ga 39 (3 O)", "r²SCAN": -0.32, "LAK": -0.37, "HSE06": -0.33}, {"member": "cell 8, site 120, Ga 37 (3 O)", "r²SCAN": -0.77, "LAK": -0.82, "HSE06": -0.81}, {"member": "cell 8, site 126, Ga 39 (3 O)", "r²SCAN": -0.51, "LAK": -0.54}, {"member": "cell 8, site 126, Ga 42 (3 O)", "r²SCAN": -0.54, "LAK": -0.55, "HSE06": -0.59}, {"r²SCAN": 0.03, "LAK": 0.06, "HSE06": 0.04}, {"r²SCAN": 0.1}]}, {"quantity": "the Ga 2p shift of the most changed metal within 4 Å at charge +2, with the hole, in eV", "methods_and_checks": ["Plane-wave PAW DFT in VASP 6.6.1, with the potentials In_d, Ga_d_GW, Zn, O and H, at 450 eV, in a periodic amorphous cell of about 72 metal atoms, made self-consistent at the one k-point (¼, ¼, ¼). Each run begins with a rough one in PBEsol, which in a charged cell gives a BRMIX warning, as it starts from neutral atoms. Every run is a single point at a structure that r²SCAN relaxed in our DFT code, in a cell that a learned potential had quenched. A defect's structure is a minimum from a search about one site. It needn't be the lowest there, nor its charge the stable one. The cell has one defect for about 100 O, and a uniform background cancels any charge. Its O are matched to the perfect film's by the least movement, which also names any vacant site, and a distance from the defect is from the nearest of that site and its H. r²SCAN and LAK are meta-GGAs, and HSE06 is a screened hybrid. A shift is a core electron's binding energy, as XPS sees it, less its element's mean in the perfect cell. An initial-state shift has no hole, and is that of the depth of r²SCAN's 1s level, for the metals too. A shift with the hole comes from the cost in total energy of taking an electron from one atom's O 1s, In 3d, Ga 2p or Zn 2p shell and out of the cell, while the valence electrons relax, without spin, and the atoms and the other core electrons are held. That cost less the 1s level's depth is set against its mean over eight O, or two atoms of that metal, drawn at random from the perfect cell, and the difference is added to the initial-state shift. A defect's cell is aligned with the perfect one on the levels of the half of the atoms that lie furthest from the defect. The atoms described are any hydroxyl's O, the nearest metal to any H on metal and, where electrons are trapped, the nearby metal or pair of metals whose spheres gain most s electrons in r²SCAN. Beside an H, those must also match the metals that hold the electrons in our DFT code. If that leaves no O or no metal, the most changed one is added, which is that within 4 Å whose 1s level the defect moves most, up or down. In, Ga and Zn count as bonded to O within 2.65, 2.35 and 2.5 Å, and to H within 2.45, 2.2 and 2.25, and H to O within 1.3. An initial-state shift can have the wrong sign beside a defect: in our first 450 or so defects, r²SCAN's hole added 0.4 to 1.0 eV at a hydroxyl, and took 0.3 to 1.0 eV from a metal with trapped electrons, 0.2 ± 0.1 from a hydride's metal and 0.1 ± 0.2 from an O beside a vacancy. Beside a charged defect that was alone, with no free carriers, the shifts would be roughly 0.2 eV higher for each positive charge and lower for each negative one, which can be 100% of them, and that isn't added. The few drawn atoms leave the zero of the shifts with a hole unsure by about 0.04 eV, or 8% of a shift of 0.5 eV. In five defects' cells, a cutoff of 600 eV or four k-points moved r²SCAN's shifts by at most 0.01 eV, or 2% of their mean size. Between gases, such shifts were within about 5% of those of PySCF with all electrons, though each metal had only two or three gases. No larger cell was tried, and no second code has repeated a film. Against hydroxyls' measured O 1s shifts in eight crystalline hydroxides and oxyhydroxides, r²SCAN's were 14% (0.16 eV) off on average, mostly too small, which passes our bar of 25%. LAK's and HSE06's were 12% off. In amorphous InGaZnO₄, ZnGa₂O₄ and ZnAl₂O₄, seven separations of O 1s from a metal's line, less the same in that metal's own oxide, were 92% (0.23 eV) off in r²SCAN, which misses that bar, though the sources themselves scatter by 0.1 to 0.3 eV. The shifts of metal–metal bonds in GaSe and InSe had the right sign and were 33% too small, but are too few for a test. No shift at a vacancy or a hydride was checked."], "members": [{"member": "cell 3, site 146, Ga 44 (4 O)", "note": "Its form leaves a lasting rearrangement of the film. Its form lies over another that a wider search found at its site.", "r²SCAN": 0.15, "HSE06": 0.17}, {"member": "cell 3, site 80, Ga 52 (4 O)", "note": "Its form leaves a lasting rearrangement of the film. Its form lies over another that a wider search found at its site.", "LAK": -0.16, "HSE06": -0.15}, {"member": "cell 3, site 80, from a later search, Ga 52 (4 O)", "note": "Its form leaves a lasting rearrangement of the film.", "r²SCAN": 0.28, "LAK": 0.28, "HSE06": 0.29}, {"member": "cell 4, site 151, Ga 47 (4 O)", "r²SCAN": 0.94, "LAK": 0.96, "HSE06": 0.98}, {"member": "cell 5, site 146, Ga 42 (4 O)", "r²SCAN": 0.73, "LAK": 0.75, "HSE06": 0.82}]}]}